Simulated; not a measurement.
{"formula": "TiO2", "space_group": "I4_1/amd", "property": "the optical frequencies, with the atoms that move in each", "method": {"name": "lattice dynamics at Γ, starting from the crystal as relaxed in revTPSS", "program": "VASP 6.6.1", "run_in": "revTPSS", "as_run": ["VASP calculated the vibrations at Γ from displacements in revTPSS, for the relaxed crystal."], "in_general": "The harmonic frequencies at the zone centre of the primitive cell are calculated in the ground state's own method and magnetic order, for a metal or an insulator. They leave out the longitudinal shift, anharmonicity and the rest of the zone, so they can't show that a crystal is stable. Against 15 or more crystals' measurements, r²SCAN's and HSE06's highest frequency was typically 2 or 3% off, more if soft. Our DFT code gives the force constants, or VASP the forces on displaced atoms, from which our own scripts take them. The scripts impose the crystal's symmetry and the acoustic sum rule, and find the modes."}, "notes": ["VASP calculated the vibrations at Γ from displacements in revTPSS, for the relaxed crystal."], "values": {"lowest_optical_vibration_at_Γ_in_cm⁻¹": 133, "highest_vibration_at_Γ_without_the_longitudinal_shift_in_cm⁻¹": 617}, "structure": {"origin_choice": 2, "cell": {"a": 3.8, "c": 9.582}, "sites": [["Ti", "4a", 0, 0.75, 0.125], ["O", "8e", 0, 0.25, 0.0829]], "relaxed_in": "revTPSS", "starting_structure": "a measured one from the Crystallography Open Database"}, "notes_on_the_results": {"notes": ["Optical vibrations at Γ in cm⁻¹, each with the element that has the largest share of its kinetic energy: 133 (×2, 100% Ti), 176 (×2, 100% O), 229 (×2, 62% O), 333 (60% O), 374 (100% Ti), 417 (×2, 98% O), 490 (100% O), 509 (100% O), 535 (100% O), 617 (×2, 100% O). In a polar crystal these are the transverse frequencies.", "Each element's frequency in cm⁻¹, if one of its atoms moved in every primitive cell, all in step, with the other atoms held, as a root mean square over sites and directions: Ti 212 and O 416. That leaves out the forces between an atom and its own copies, the nearest 3.8 Å away, so an atom that moved alone could be far faster. The root mean square of all the frequencies at Γ, with the three acoustic ones as zero, is 361 cm⁻¹."]}, "run_times": {"this_calculation": ["VASP, revTPSS forces in one displaced cell for Γ phonons, 5 runs (6 atoms, 200 k-points): 37 to 68 s each on 16 vCPUs (AMD EPYC), summing to 4.0 min."]}}